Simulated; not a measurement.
{"formula": "LaAcTh2As4", "space_group": "P2/m", "property": "plasma frequency and Fermi velocity", "method": {"name": "r²SCAN+rVV10", "program": "The DFT code and BoltzTraP2 26.3.1", "known_error": "In our tests on 28 metals, its plasma frequencies missed the measured ones by 13% in the median and were mostly too high, most of all in the magnets Fe and FeSn, at 1.7 and 2.6 times the measured."}, "notes": ["BoltzTraP2 interpolated the bands from 4862 irreducible k-points. The sums over the Fermi surface are at 300 K, without spin–orbit coupling. The plasma frequency is Drude's, unscreened. All electrons are taken to have one mean free path λ, which isn't calculated. Correlations that make electrons heavier are left out."], "structure": {"cell": {"a": 7.491, "b": 4.327, "c": 7.536, "beta": 109.3}, "sites": [["La", "1a", 0, 0, 0], ["Ac", "1e", 0.5, 0.5, 0], ["Th", "1f", 0, 0.5, 0.5], ["Th", "1g", 0.5, 0, 0.5], ["As", "2m", 0.2412, 0, 0.7342], ["As", "2n", 0.2505, 0.5, 0.2627]], "relaxed_in": "r²SCAN+rVV10", "starting_structure": "a calculated one from the Alexandria database"}, "values": {"plasma_frequency_eV": 4.02, "rms_fermi_velocity_1e5_m_per_s": 6.67, "resistivity_times_mean_free_path_1e-16_ohm_m2": 21.1, "lowest_plasma_frequency_eV": 3.85, "highest_plasma_frequency_eV": 4.17, "resistivity_times_mean_free_path_along_best_axis_1e-16_ohm_m2": 20.0, "resistivity_times_mean_free_path_along_worst_axis_1e-16_ohm_m2": 22.5}, "ground_state": {"method": "r²SCAN+rVV10", "program": "dft", "energy_above_hull_meV_per_atom": 2, "magnetic_order": "none"}, "notes_on_the_results": {"notes": ["The plasma frequency is 4.17 eV at 8° from the normal to the ab plane, 4.03 at 8° from a and 3.85 along b, with a root mean square of 4.02. On their own k-mesh, these sums have 0.40 states per eV and atom at the Fermi level.", "The resistivity times λ is 20.0 × 10⁻¹⁶ Ω m² at 12° from the normal to the ab plane, 20.8 at 12° from a and 22.5 along b, with a harmonic mean of 21.1."]}, "run_times": {"this_property": ["r²SCAN+rVV10 single point with band energies, 11 runs (8 atoms, 224 k-points): from 27 s (bands at 100 k-points) to 6.0 min (bands at 1,621 k-points) on 16 vCPUs (Intel Xeon), summing to 19 min.", "BoltzTraP2, band interpolation and Boltzmann transport, 4 runs (8 atoms, 4 bands): from 4 s (100 irreducible k-points) to 15 s (1,776 irreducible k-points) on 4 vCPUs (AMD EPYC), summing to 28 s.", "BoltzTraP2, band interpolation and Boltzmann transport (8 atoms, 4 bands, 4,862 irreducible k-points): 49 s on 32 vCPUs (Intel Xeon).", "Together these used 5.6 vCPU-hours."]}}